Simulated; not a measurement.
{"material": "amorphous SiO₂/largely crystalline HfO₂ with an oxide layer of 75% Ag and 25% Ti", "family": "dipole layers between amorphous silica and largely crystalline hafnia", "design": {"dopant": "Ag", "codopant": "Ti", "share": 25}, "added_cations_1e14_per_cm2": {"Ag": 5.44, "Ti": 1.81}, "method": "Learned potentials made this structure. NEP89 quenched the two films, and PET-MAD relaxed them, and then, with every mass set to 25 u, melted the middle of the stack at 5000 K, held it at 3200 K for 4.5 ps, cooled it to 1400 K in 9 ps and then to 100 K, and relaxed it. r²SCAN at 500 eV (PAW, Γ point, dipole correction) then relaxed it for up to 12 steps, towards 0.12 eV/Å. Atoms tagged 0 stayed where the potentials put them, and those tagged 2 moved as one body. The undoped stacks' and crystalline oxides' values were calculated beforehand in the DFT code, with the same PAW files. A threshold shift is the vacuum step of a blank, which is the same stack with a layer of HfO₂, less this stack's.", "check_against_measurements": "This method missed its check: for six elements, differences between mean shifts were 0.32 V off, where 0.25 was allowed and predicting no change gives 0.44. That supports a large change's direction, and not its size. The other quantities are unchecked. No measured shift was compared for Ag. Measured with Ti alone, in other stacks: about +0.25 V for 1 nm of its oxide (Maeng et al., Applied Physics Letters 96, 082905, 2010).", "limits": "There is no silicon channel, gate metal or fixed charge, and the layer was put at the interface by hand. The potentials have no explicit long-range electrostatics. PET-MAD's energies favour large dipoles more than r²SCAN's do, so it probably exaggerates differences between layers. The slab's free faces can set its gap. The melt's height is fixed by an assumed volume for each oxide, which the added thickness mostly repeats.", "note": "This is one small glass. Its step scatters from glass to glass by 0.6 to 1.2 V, depending on the layer, so only the mean of many is a prediction. A state's shares are as the DFT code divides it among the atoms, and another division would give other shares.", "zero_of_the_shifts": "The blank only adds HfO₂ to HfO₂, which should shift nothing, yet its vacuum step lies 0.26 ± 0.05 V from that of the stack with no layer, for an unknown cause. So the zero of these shifts is unsure by about that much, and those from the blank were mostly more negative than the measured ones.", "threshold_shift_of_all_cells_V": {"mean": -0.882, "standard_error": 0.079, "cells": 122, "mean_from_the_stack_with_no_layer": -0.603}, "r2SCAN": {"vacuum_step_hafnia_less_silica_eV": -0.643, "slab_gap_eV": 3.036, "highest_filled_state_shares": {"O": 0.39, "Si": 0.02, "Hf": 0.01, "Ag": 0.59, "Ti": 0.0}, "lowest_empty_state_shares": {"O": 0.27, "Si": 0.02, "Hf": 0.04, "Ag": 0.07, "Ti": 0.6}, "threshold_shift_V": -1.211, "largest_force_left_eV_per_angstrom": 2.904, "dopants": {"Ag": {"effective_coordination_number": 3.69, "oxygen_bond_angstrom": 2.318, "share_of_its_oxygens_on_Si": 0.59, "share_of_its_oxygens_on_Hf": 0.45}, "Ti": {"effective_coordination_number": 4.15, "oxygen_bond_angstrom": 1.841, "share_of_its_oxygens_on_Si": 0.67, "share_of_its_oxygens_on_Hf": 0.44}}, "Si_O_Si_bridges": 42, "oxygens_on_one_Si": 13, "O_O_bonds": 0}, "structure_from_the_learned_potentials": {"cell_angstrom": [10.5, 10.5, 29.0], "elements": "O O O O O O O O O O Si O O Si O Si O Si Si Si O O Si O Si Si O O O O O O O O O Si Si Si Si O O O O Si Si Si Si O O O O O O Si O Si Si Si O Si Si O O O Si O O O O O O O Hf O O Hf O O O Hf Hf O Hf O Hf Hf Hf Hf O Hf O O Hf O O O Hf Hf Hf O O O O O O O O O O O O Hf Hf O Hf Hf O O O Hf O O Hf O O O O O Hf O O O O O O Hf O O Hf O O O O Hf Ag O O Ag O O O Ag Ag Ti Ag Ag O Ti O", "tags": "000000101001100110010111001110000001011111110011010100101011101010111111111211222211112211212122112222211112221211221211111121212122122122112222111111111111111", "positions_angstrom": [[5.554, 1.892, 6.436], [6.562, 4.452, 5.928], [10.26, 9.547, 7.874], [0.335, 1.472, 8.992], [4.855, 10.169, 7.801], [3.696, 0.195, 5.46], [9.56, 2.201, 11.26], [0.95, 10.071, 5.547], [1.282, 9.124, 12.69], [6.982, 8.707, 7.902], [5.445, 3.518, 6.73], [3.622, 6.457, 15.075], [4.882, 1.81, 11.855], [2.313, 3.588, 6.364], [0.058, 5.784, 8.139], [3.441, 7.372, 9.887], [6.424, 5.402, 13.2], [0.138, 5.9, 6.525], [1.889, 1.726, 8.596], [2.705, 5.942, 16.308], [4.656, 7.613, 8.706], [2.11, 7.137, 8.983], [1.48, 9.622, 14.248], [7.988, 3.689, 9.728], [2.177, 0.62, 5.92], [10.296, 10.442, 9.202], [8.904, 5.277, 11.989], [2.532, 0.649, 11.852], [7.166, 1.39, 10.369], [8.821, 9.131, 5.843], [3.919, 3.954, 6.273], [5.776, 3.847, 8.32], [0.394, 7.495, 6.175], [2.238, 0.575, 7.529], [6.264, 9.827, 5.66], [7.356, 8.615, 13.114], [7.304, 8.705, 6.288], [3.433, 1.92, 11.275], [0.93, 6.115, 9.415], [1.247, 5.275, 12.396], [8.84, 10.036, 9.85], [6.608, 5.653, 10.448], [3.222, 8.722, 10.792], [2.392, 4.86, 11.308], [7.601, 5.665, 6.37], [6.919, 4.729, 9.124], [7.432, 10.362, 10.649], [7.579, 7.443, 12.01], [7.612, 5.646, 7.993], [3.488, 6.079, 10.936], [9.173, 5.46, 5.924], [7.61, 9.969, 12.226], [2.057, 3.175, 7.912], [10.387, 9.056, 6.331], [0.919, 9.78, 10.17], [5.102, 0.3, 6.316], [7.336, 5.816, 11.951], [5.566, 8.991, 8.666], [1.55, 4.732, 9.932], [1.999, 9.693, 11.356], [8.066, 2.628, 10.995], [7.103, 7.134, 5.834], [2.866, 4.35, 16.647], [1.957, 2.213, 5.498], [10.328, 6.06, 12.156], [1.336, 4.87, 6.014], [6.153, 9.47, 10.103], [9.67, 7.72, 17.13], [2.934, 3.427, 11.739], [0.026, 6.762, 10.632], [3.057, 1.738, 9.701], [8.279, 8.559, 14.432], [4.922, 3.366, 16.947], [7.271, 3.084, 12.326], [6.552, 7.452, 18.075], [1.346, 7.246, 22.008], [4.735, 7.064, 19.89], [8.265, 7.055, 19.937], [8.346, 5.88, 23.483], [10.096, 4.58, 23.112], [4.848, 1.996, 22.01], [4.848, 5.877, 23.48], [8.404, 8.322, 18.45], [8.129, 3.001, 15.067], [1.374, 2.958, 17.775], [8.426, 4.393, 16.502], [6.594, 9.829, 23.11], [6.599, 4.584, 23.11], [0.08, 1.352, 17.603], [6.581, 1.102, 19.28], [6.594, 8.357, 21.718], [1.53, 6.987, 19.664], [1.345, 1.995, 22.012], [3.068, 9.288, 14.507], [1.345, 8.686, 23.533], [8.344, 0.627, 23.487], [4.64, 8.357, 18.224], [9.952, 0.638, 19.307], [10.094, 9.831, 23.11], [3.097, 3.106, 21.726], [10.096, 3.107, 21.724], [8.343, 8.686, 23.53], [4.849, 3.437, 23.537], [1.236, 0.727, 14.431], [2.708, 9.354, 18.338], [8.001, 10.245, 18.616], [4.876, 4.679, 18.763], [4.842, 0.627, 23.482], [10.096, 8.356, 21.72], [3.096, 8.358, 21.72], [4.902, 2.698, 14.997], [8.345, 7.245, 22.005], [3.11, 5.571, 19.471], [10.351, 9.184, 19.05], [4.845, 7.245, 22.006], [3.097, 4.58, 23.112], [1.375, 1.532, 19.768], [1.347, 5.876, 23.481], [8.794, 5.953, 15.428], [6.543, 5.836, 19.358], [3.281, 6.748, 17.696], [1.754, 4.183, 19.273], [1.154, 7.984, 17.976], [4.986, 8.659, 16.302], [8.347, 3.438, 23.537], [10.318, 3.945, 17.048], [10.093, 5.828, 21.525], [5.779, 8.573, 13.575], [8.346, 1.994, 22.012], [4.778, 1.891, 19.96], [1.345, 3.434, 23.54], [3.088, 0.579, 21.526], [3.22, 1.935, 17.696], [3.096, 5.83, 21.526], [10.092, 0.578, 21.527], [3.262, 0.7, 19.284], [4.845, 8.685, 23.534], [6.593, 0.579, 21.526], [6.49, 3.572, 14.077], [8.4, 1.89, 19.904], [1.343, 0.626, 23.484], [6.598, 5.829, 21.523], [6.599, 3.108, 21.723], [3.094, 9.832, 23.111], [8.553, 7.577, 9.498], [6.296, 4.532, 16.084], [6.261, 2.127, 17.67], [9.718, 1.497, 15.496], [7.834, 4.724, 18.436], [0.567, 8.868, 15.323], [1.225, 6.543, 16.402], [5.127, 0.176, 13.112], [0.074, 1.616, 12.893], [4.404, 8.115, 14.759], [9.861, 4.693, 19.553], [3.098, 1.746, 14.56], [10.244, 7.043, 13.403], [9.671, 7.498, 15.08], [5.125, 10.076, 19.046]]}, "structure_after_r2SCAN": {"cell_angstrom": [10.5, 10.5, 29.0], "elements": "O O O O O O O O O O Si O O Si O Si O Si Si Si O O Si O Si Si O O O O O O O O O Si Si Si Si O O O O Si Si Si Si O O O O O O Si O Si Si Si O Si Si O O O Si O O O O O O O Hf O O Hf O O O Hf Hf O Hf O Hf Hf Hf Hf O Hf O O Hf O O O Hf Hf Hf O O O O O O O O O O O O Hf Hf O Hf Hf O O O Hf O O Hf O O O O O Hf O O O O O O Hf O O Hf O O O O Hf Ag O O Ag O O O Ag Ag Ti Ag Ag O Ti O", "tags": "000000101001100110010111001110000001011111110011010100101011101010111111111211222211112211212122112222211112221211221211111121212122122122112222111111111111111", "positions_angstrom": [[5.554, 1.892, 6.436], [6.562, 4.452, 5.928], [10.26, 9.547, 7.874], [0.335, 1.472, 8.992], [4.855, 10.169, 7.801], [3.696, 0.195, 5.46], [9.524, 2.376, 11.294], [0.95, 10.071, 5.547], [1.08, 9.165, 12.614], [6.982, 8.707, 7.902], [5.445, 3.518, 6.73], [3.18, 6.385, 14.68], [4.868, 2.067, 12.211], [2.313, 3.588, 6.364], [0.058, 5.784, 8.139], [3.439, 7.367, 9.882], [6.048, 5.314, 13.158], [0.138, 5.9, 6.525], [1.889, 1.726, 8.596], [2.243, 5.823, 15.879], [4.656, 7.613, 8.706], [2.106, 7.149, 8.983], [1.274, 9.509, 14.218], [8.042, 3.624, 9.506], [2.177, 0.62, 5.92], [10.296, 10.442, 9.202], [8.944, 5.183, 11.994], [2.684, 0.579, 11.892], [7.115, 1.413, 10.658], [8.821, 9.131, 5.843], [3.919, 3.954, 6.273], [5.776, 3.847, 8.32], [0.394, 7.495, 6.175], [2.238, 0.575, 7.529], [6.264, 9.827, 5.66], [7.218, 8.373, 13.06], [7.304, 8.705, 6.288], [3.467, 1.954, 11.36], [0.918, 6.13, 9.406], [1.243, 5.296, 12.378], [8.829, 10.136, 9.857], [6.57, 5.62, 10.395], [3.187, 8.682, 10.834], [2.375, 4.88, 11.293], [7.601, 5.665, 6.37], [6.919, 4.729, 9.124], [7.435, 10.347, 10.714], [7.467, 7.117, 12.076], [7.612, 5.646, 7.993], [3.498, 6.066, 10.914], [9.173, 5.46, 5.924], [7.608, 9.742, 12.21], [2.057, 3.175, 7.912], [10.387, 9.056, 6.331], [0.963, 9.83, 10.143], [5.102, 0.3, 6.316], [7.228, 5.372, 11.988], [5.566, 8.991, 8.666], [1.545, 4.744, 9.917], [1.983, 9.682, 11.375], [8.062, 2.758, 10.885], [7.103, 7.134, 5.834], [2.434, 4.25, 16.273], [1.957, 2.213, 5.498], [10.299, 6.038, 12.111], [1.336, 4.87, 6.014], [6.138, 9.529, 10.086], [9.268, 7.411, 16.873], [2.909, 3.453, 11.75], [0.002, 6.76, 10.607], [3.051, 1.758, 9.767], [8.09, 8.369, 14.428], [4.461, 3.261, 16.668], [7.139, 3.714, 11.882], [6.125, 7.372, 17.713], [0.912, 7.168, 21.594], [4.277, 6.978, 19.475], [7.833, 6.973, 19.542], [7.911, 5.803, 23.07], [9.662, 4.503, 22.699], [4.414, 1.919, 21.598], [4.414, 5.8, 23.067], [7.97, 8.214, 18.057], [7.451, 2.72, 14.552], [0.902, 2.846, 17.374], [7.87, 4.116, 16.013], [6.16, 9.752, 22.696], [6.164, 4.507, 22.697], [-0.332, 1.182, 17.217], [6.159, 1.008, 18.889], [6.16, 8.28, 21.305], [1.128, 6.944, 19.287], [0.911, 1.918, 21.599], [2.904, 9.293, 14.254], [0.91, 8.608, 23.12], [7.91, 0.55, 23.074], [4.188, 8.282, 17.856], [9.513, 0.528, 18.922], [9.66, 9.754, 22.698], [2.663, 3.029, 21.313], [9.662, 3.03, 21.311], [7.909, 8.609, 23.117], [4.415, 3.36, 23.124], [0.789, 0.543, 14.452], [2.302, 9.299, 17.972], [7.58, 10.137, 18.256], [4.412, 4.635, 18.352], [4.408, 0.55, 23.069], [9.662, 8.279, 21.307], [2.662, 8.281, 21.307], [4.317, 2.516, 14.781], [7.911, 7.168, 21.592], [2.594, 5.523, 19.064], [9.934, 9.092, 18.597], [4.411, 7.168, 21.593], [2.663, 4.503, 22.7], [0.937, 1.474, 19.368], [0.912, 5.799, 23.068], [8.458, 5.647, 14.965], [6.095, 5.754, 18.945], [2.745, 6.706, 17.254], [1.232, 4.139, 18.833], [0.746, 7.95, 17.491], [4.678, 8.506, 15.967], [7.912, 3.36, 23.124], [9.776, 3.669, 16.571], [9.659, 5.751, 21.112], [5.6, 8.488, 13.393], [7.912, 1.917, 21.599], [4.354, 1.824, 19.542], [0.911, 3.357, 23.127], [2.654, 0.502, 21.113], [2.771, 1.847, 17.331], [2.662, 5.752, 21.113], [9.657, 0.501, 21.114], [2.824, 0.611, 18.907], [4.411, 8.608, 23.12], [6.159, 0.502, 21.113], [5.813, 3.37, 13.639], [7.969, 1.814, 19.492], [0.909, 0.549, 23.072], [6.163, 5.752, 21.11], [6.164, 3.03, 21.31], [2.66, 9.755, 22.698], [8.326, 7.521, 9.794], [5.782, 4.361, 15.628], [5.901, 2.044, 17.269], [8.965, 1.194, 15.294], [7.342, 4.663, 17.932], [0.567, 8.698, 15.408], [0.703, 6.251, 15.952], [4.957, 0.296, 13.594], [-0.15, 1.543, 12.898], [4.139, 7.963, 14.415], [9.354, 4.67, 19.086], [2.43, 1.799, 14.448], [10.222, 7.068, 13.31], [9.432, 7.134, 14.959], [4.704, 9.999, 18.646]]}, "run_times": ["melt and quench of 2 cells with the learned potential PET-MAD, 64 runs (159 atoms): 2,038 to 5,096 s each on 4 vCPUs (AMD EPYC, Intel Xeon).", "r²SCAN relaxation, 122 runs (159 atoms): 91 to 1,051 s each on 16 vCPUs (AMD EPYC, Intel Xeon).", "HSE06 single point, 4 runs (159 atoms): 439 to 852 s each on 16 vCPUs (AMD EPYC, Intel Xeon)."]}